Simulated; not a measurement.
{"film": "amorphous InGaZnO₄ of low density (5.24 g/cm³)", "defect": "one added H", "method": "Plane-wave PAW DFT in VASP 6.6.1, with the potentials In_d, Ga_d_GW, Zn, O and H, at 450 eV, in a periodic amorphous cell of about 72 metal atoms, made self-consistent at the one k-point (¼, ¼, ¼). Each run begins with a rough one in PBEsol, which in a charged cell gives a BRMIX warning, as it starts from neutral atoms. Every run is a single point at a structure that r²SCAN relaxed in our DFT code, in a cell that a learned potential had quenched. A defect's structure is a minimum from a search about one site. It needn't be the lowest there, nor its charge the stable one. The cell has one defect for about 100 O, and a uniform background cancels any charge. Its O are matched to the perfect film's by the least movement, which also names any vacant site, and a distance from the defect is from the nearest of that site and its H. r²SCAN and LAK are meta-GGAs, and HSE06 is a screened hybrid. A shift is a core electron's binding energy, as XPS sees it, less its element's mean in the perfect cell. An initial-state shift has no hole, and is that of the depth of r²SCAN's 1s level, for the metals too. A shift with the hole comes from the cost in total energy of taking an electron from one atom's O 1s, In 3d, Ga 2p or Zn 2p shell and out of the cell, while the valence electrons relax, without spin, and the atoms and the other core electrons are held. That cost less the 1s level's depth is set against its mean over eight O, or two atoms of that metal, drawn at random from the perfect cell, and the difference is added to the initial-state shift. A defect's cell is aligned with the perfect one on the levels of the half of the atoms that lie furthest from the defect. The atoms described are any hydroxyl's O, the nearest metal to any H on metal and, where electrons are trapped, the nearby metal or pair of metals whose spheres gain most s electrons in r²SCAN. Beside an H, those must also match the metals that hold the electrons in our DFT code. If that leaves no O or no metal, the most changed one is added, which is that within 4 Å whose 1s level the defect moves most, up or down. In, Ga and Zn count as bonded to O within 2.65, 2.35 and 2.5 Å, and to H within 2.45, 2.2 and 2.25, and H to O within 1.3.", "film's_making": "The film is modelled by 8 cubic, periodic and stoichiometric cells of 168 atoms, with no surface and no hydrogen of their own. A learned potential cooled each from a melt, at 10 K/ps from 1,900 to 700 K, in a swollen box that it then released, which left it less dense, with wider voids. r²SCAN relaxed the cells to zero pressure, though a cube keeps a shear stress of about 1 GPa, and aged them: it put a vacancy (neutral, and +2) or a proton at each O, or a hydride beside each metal atom, relaxed, undid that and relaxed again, and kept any form that was over 0.04 eV lower with no O–O or metal–metal bond. A wider search can still find lower ones. A sputtered or ALD film isn't made so, and its structure may differ.", "known_errors": "An initial-state shift can have the wrong sign beside a defect: in our first 450 or so defects, r²SCAN's hole added 0.4 to 1.0 eV at a hydroxyl, and took 0.3 to 1.0 eV from a metal with trapped electrons, 0.2 ± 0.1 from a hydride's metal and 0.1 ± 0.2 from an O beside a vacancy. Beside a charged defect that was alone, with no free carriers, the shifts would be roughly 0.2 eV higher for each positive charge and lower for each negative one, which can be 100% of them, and that isn't added. The few drawn atoms leave the zero of the shifts with a hole unsure by about 0.04 eV, or 8% of a shift of 0.5 eV. In five defects' cells, a cutoff of 600 eV or four k-points moved r²SCAN's shifts by at most 0.01 eV, or 2% of their mean size. Between gases, such shifts were within about 5% of those of PySCF with all electrons, though each metal had only two or three gases. No larger cell was tried, and no second code has repeated a film.", "lab_check": "Against hydroxyls' measured O 1s shifts in eight crystalline hydroxides and oxyhydroxides, r²SCAN's were 14% (0.16 eV) off on average, mostly too small, which passes our bar of 25%. LAK's and HSE06's were 12% off. In amorphous InGaZnO₄, ZnGa₂O₄ and ZnAl₂O₄, seven separations of O 1s from a metal's line, less the same in that metal's own oxide, were 92% (0.23 eV) off in r²SCAN, which misses that bar, though the sources themselves scatter by 0.1 to 0.3 eV. The shifts of metal–metal bonds in GaSe and InSe had the right sign and were 33% too small, but are too few for a test. No shift at a vacancy or a hydride was checked.", "series": "XPS shifts: added H atoms in amorphous InGaZnO₄ of low density (5.24 g/cm³)", "cell": {"name": "cell 4, site 124", "atoms_with_no_defect": "In24 Ga24 Zn24 O96", "side_Å": 13.5, "film's_density_g/cm³": 5.24}, "charge": "+1", "hydrogen_is": "a hydroxyl", "atoms_within_4_Å_of_the_defect_or_described_below,_by_their_numbers_in_this_cell,_xyz_in_Å": "H 168: 0.00 0.00 0.00; O 137: -0.35 -0.87 -0.26; O 149: 1.21 1.73 -0.39; Zn 65: -0.63 -0.55 -2.32; Zn 50: 1.30 -2.21 -0.19; Zn 52: -1.38 -1.87 1.17; O 146: 2.54 -0.74 0.14; In 2: 2.21 1.01 1.28; In 12: 2.08 1.03 -2.22; O 143: 1.15 -0.58 -3.07; O 97: 0.93 1.41 2.92; O 124: -1.44 -0.99 2.95; Zn 60: -2.56 1.91 -1.43; O 76: -1.64 1.03 -2.95; O 83: 1.37 -2.75 1.77; O 104: -1.54 3.37 -0.62; Zn 51: -1.02 0.91 3.51; O 163: -3.14 -2.10 0.24; O 159: -1.68 -2.07 -2.74; In 16: 0.71 3.73 -0.78; O 131: -3.79 0.89 -0.11; O 156: 1.05 -3.46 -1.64", "about_this_form": ["The film doesn't go back once this defect is undone, so its changes include a lasting rearrangement."], "atoms": [{"line": "O 1s of atom 137", "is": "a hydroxyl's O", "neighbours_(and_how_many_O_each_metal_has)": "Zn at 2.03 Å (4 O), Zn at 2.11 Å (4 O), Zn at 2.12 Å (4 O); H at 0.971 Å", "from_the_defect_Å": 0.97, "in_the_perfect_film": "Zn at 1.96 Å (4 O), Zn at 2.08 Å (4 O), Zn at 2.11 Å (4 O), In at 2.14 Å (5 O)", "moved_from_there_Å": 0.27, "initial-state_shift_in_r²SCAN_eV": 0.77, "of_which_the_change_from_the_perfect_film_eV": 0.8, "shift_with_the_hole_eV": {"r²SCAN": 1.4, "LAK": 1.51, "HSE06": 1.41}}, {"line": "In 3d of atom 12", "is": "the most changed metal within 4 Å", "neighbours": "O at 2.04, 2.13, 2.14, 2.18 and 2.30 Å; nearest metal Zn at 3.14 Å", "from_the_defect_Å": 3.21, "in_the_perfect_film": "O at 2.06, 2.11, 2.14, 2.16, 2.43 and 2.49 Å; nearest metal Zn at 3.11 Å", "moved_from_there_Å": 0.21, "initial-state_shift_in_r²SCAN_eV": -0.1, "of_which_the_change_from_the_perfect_film_eV": 0.29, "shift_with_the_hole_eV": {"r²SCAN": -0.11, "LAK": -0.09, "HSE06": -0.11}}], "other_atoms_within_4_Å": {"columns": "the atom (and its neighbours), its distance from the defect in Å, its initial-state shift in r²SCAN, and the change in that from the perfect film, in eV", "rows": ["O 149 (In3) 2.15 0.00 0.36", "Zn 65 (4 O) 2.47 -0.42 0.00", "Zn 50 (4 O) 2.57 -0.02 0.07", "Zn 52 (4 O) 2.60 -0.12 0.23", "O 146 (InGaZn, was In2GaZn) 2.65 -0.43 0.07", "In 2 (5 O) 2.75 0.10 0.25", "O 143 (InZn2) 3.32 -0.39 0.18", "O 97 (In2Zn2) 3.37 0.26 -0.08", "O 124 (In2Zn2) 3.43 0.43 0.11", "Zn 60 (4 O) 3.50 0.14 0.07", "O 76 (In2Zn2) 3.53 0.11 0.12", "O 83 (InGaZn) 3.54 0.06 0.02", "O 104 (In2Zn2) 3.76 0.45 0.07", "Zn 51 (5 O) 3.77 0.14 0.09", "O 163 (GaZn3) 3.78 -0.03 -0.04", "O 159 (InZn2) 3.82 -0.54 0.05", "In 16 (6 O) 3.88 -0.13 0.12", "O 131 (InGaZn) 3.89 -0.06 -0.09", "O 156 (In2GaZn) 3.97 -0.02 -0.11"]}, "initial-state_shifts_in_r²SCAN_of_the_cell's_95_O_other_than_a_hydroxyl's": {"mean_change_from_the_perfect_film_of_the_12_within_4_Å_eV": 0.06, "greatest_eV": {"here": 0.76, "at_the_same_sites_in_the_perfect_film": 0.77}, "number_over_+0.8_eV": {"here": 0, "at_the_same_sites_in_the_perfect_film": 0}}, "rough_addition_to_the_shifts_beside_the_defect_if_it_were_alone,_with_no_background_or_free_carriers,_as_a_point_charge_in_the_film's_calculated_static_permittivity_eV": 0.25, "mean_seconds_for_one_hole_on_16_vCPUs,_with_the_last_two_starting_from_r²SCAN's_orbitals": {"the start in PBEsol": 310, "r²SCAN": 465, "LAK": 610, "HSE06": 2820}, "run_times": ["r²SCAN ground state, with core levels and field gradients, in VASP, 2 runs (168 to 169 atoms): 655 to 732 s each on 16 vCPUs (AMD EPYC).", "single points with a core hole in r²SCAN, then LAK, then HSE06, in VASP, 2 runs (169 atoms): 4,058 to 4,357 s each on 16 vCPUs (AMD EPYC, Intel Xeon).", "LAK ground state, with core levels and field gradients, in VASP (169 atoms): 976 s on 16 vCPUs (AMD EPYC).", "HSE06 ground state, with core levels and field gradients, in VASP (169 atoms): 3,117 s on 16 vCPUs (AMD EPYC)."]}